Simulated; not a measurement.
{"formula": "ZnCoON", "space_group": "P4/nmm", "property": "orbital make-up of the electronic states", "method": {"name": "r²SCAN, with Löwdin's projections of the states", "program": "our DFT code", "known_error": "In our tests on 61 crystals, our DFT code and VASP agreed within 0.05 eV on a centre and 1 point on a share nine times in ten, but another choice of orbitals often changes a share by 10 to 60% of itself, and typically moves a centre by 0.1 eV, or by 0.3 for an early metal's d and 0.7 for a metal's p."}, "notes": ["Our DFT code projects the states on free atoms' orbitals, made orthogonal by Löwdin's method, and our own script averages over energy, so counts and shares are approximate.", "A shell's centre is the mean energy of the middle 80% of its filled states, over all its element's atoms, and its marks are the means around their 10% and 90% points. Its count includes its share of the bonds, so a formally empty shell has one too.", "What a shell has below the lowest energy that is counted, as in the 2s bands of N, O and F, is left out, so its count can be short.", "In our tests against measurement (in arXiv:1505.05245 and arXiv:2007.11150), r²SCAN put the d states of Zn and Cd 1.6 to 3.2 eV too high.", "Energies are from the valence-band top, and states are counted down to −12 eV, or −17 for Zn 3d. A shell may have gaps between its marks, so its centre is a mean and needn't be a level. Weight in a distant band can pull a mark far out, and the centre too.", "The shares of the highest filled and the lowest empty state are means over any states that are degenerate with them. Those within 0.3 eV can differ, since a flatter band nearby can outweigh that state.", "The rest of the states lies in shells that aren't named, such as most elements' outer s, or in no orbital, as between the atoms. Most metals' empty p shells aren't projected on, so their neighbours' counts and shares take in part of that weight.", "The remaining notes are on the crystal's structure and ground state.", "r²SCAN can choose the wrong magnetic order, or give one to a crystal that really has none."], "caution": "The crystal's structure or ground state is in some doubt; see the notes after the results.", "values": {"filled_shells": {"Zn 3d": {"electrons_per_atom": 10.0, "centre_eV": -6.53, "lower_mark_eV": -7.4, "upper_mark_eV": -4.9}, "Co 3d": {"electrons_per_atom": 7.0, "centre_eV": -3.27, "lower_mark_eV": -6.1, "upper_mark_eV": -0.6}, "O 2p": {"electrons_per_atom": 5.1, "centre_eV": -4.19, "lower_mark_eV": -6.5, "upper_mark_eV": -1.2}, "N 2p": {"electrons_per_atom": 4.7, "centre_eV": -3.55, "lower_mark_eV": -7.2, "upper_mark_eV": -0.8}}, "shares_within_0.3_eV_of_the_valence_band_top_percent": {"Co 3d": 47, "O 2p": 33, "N 2p": 16, "Zn 3d": 1, "the rest": 2}, "shares_within_0.3_eV_of_the_conduction_band_bottom_percent": {"Co 3d": 76, "O 2p": 9, "N 2p": 7, "the rest": 8}, "shares_of_the_highest_filled_state_percent": {"O 2p": 65, "Co 3d": 34, "the rest": 1}, "shares_of_the_lowest_empty_state_percent": {"Co 3d": 83, "N 2p": 4, "O 2p": 3, "the rest": 10}}, "structure": {"origin_choice": 2, "cell": {"a": 3.719, "c": 6.844}, "sites": [["Zn", "2a", 0.75, 0.25, 0], ["Co", "2c", 0.25, 0.25, 0.3964], ["O", "2b", 0.75, 0.25, 0.5], ["N", "2c", 0.25, 0.25, 0.1281]], "relaxed_in": "r²SCAN", "starting_structure": "a calculated one from the Open Quantum Materials Database"}, "ground_state": {"method": "r²SCAN", "program": "our DFT code", "energy_above_hull_meV_per_atom": 366, "magnetic_order": "antiferromagnetic", "kind_of_order_is_decided_in_this_method": false}, "notes_on_the_results": {"notes": ["The remaining notes are on the crystal's structure and ground state.", "The magnetic order is undecided, since the states that were compared may fill their orbitals differently.", "Without a U, the gap in r²SCAN of a compound with moments on an open d shell can be several times too narrow."]}, "run_times": {"this_property": ["Our DFT code, r²SCAN single point with density of states (16 atoms, 180 k-points, 968-point k-mesh for the density of states, spin-polarised): 33 s on 16 vCPUs (AMD EPYC)."]}}